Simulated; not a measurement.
{"formula": "Rh2O3", "space_group": "R-3c", "property": "phonon spectrum", "method": {"name": "harmonic phonons by finite displacements in r²SCAN", "program": "The DFT code for the forces and phonopy 4.13 for the interpolation, with our own scripts for the force constants and sums", "known_error": "In our tests of r²SCAN on insulators without moments, the highest optical frequency at Γ, without any longitudinal shift, was typically 1.3% from the measured one (91 crystals) and the entropy at 298 K 1.2% (62), with nine in ten within about 6 and 4%, but one soft polar mode was 30% too low."}, "notes": ["The force constants are from frozen waves at 4 distinct wavevectors, on a superlattice that is at least 10 Å across.", "The LO–TO splitting is from Born charges and ε∞ found by perturbation theory with r²SCAN.", "The optical frequencies at Γ are without the shift of the longitudinal modes.", "The sums over the modes are given whether or not the crystal survives to each temperature, and leave out anharmonicity and thermal expansion.", "An instability between the calculated wavevectors could be missed, as could a weak one to a uniform strain.", "The Debye temperature is that of a Debye spectrum with the same mean frequency, and can lie far from the usual one, which rests on the sound waves.", "The dispersion's lines are in the reciprocal axes of the conventional cell, and run from Γ up to the wave that doubles the primitive cell. A point with * is interpolated, which is least sure for the lowest branches, and can make a real mode imaginary. At ζ = 0 the longitudinal modes have their shift for that direction.", "Wavevectors q are in the reciprocal axes of the conventional cell.", "The remaining notes are on the crystal's structure and ground state.", "A real form can lie above another if it is made at high pressure or temperature. DFT can also misrank two forms, as r²SCAN puts rutile above anatase, and hcp Co above bcc."], "caution": "The crystal's structure or ground state is in some doubt; see the notes after the results.", "structure": {"cell": {"a": 5.139, "c": 13.878}, "sites": [["Rh", "12c", 0, 0, 0.151], ["O", "18e", 0.2998, 0, 0.25]], "relaxed_in": "r²SCAN", "starting_structure": "a calculated one from the Materials Project"}, "values": {"has_imaginary_modes": false, "highest_frequency_cm-1": 642, "optical_frequencies_at_gamma_cm-1": [200, 224, 224, 278, 278, 282, 289, 289, 327, 424, 424, 424, 451, 451, 488, 541, 557, 557, 558, 587, 587, 588, 588, 595, 623, 627, 627], "highest_longitudinal_frequency_at_gamma_cm-1": 642, "frequencies_at_zone_boundary_cm-1": {"q = (0, 1/2, 1)": [127, 141, 178, 183, 204, 209, 211, 219, 221, 289, 308, 310, 430, 446, 459, 469, 474, 478, 556, 560, 562, 562, 564, 584, 589, 589, 605, 608, 617, 629], "q = (1/2, 0, 1/2)": [137, 137, 154, 154, 214, 214, 242, 242, 281, 281, 288, 288, 454, 454, 472, 472, 486, 486, 529, 529, 565, 565, 577, 577, 586, 586, 611, 611, 617, 617], "q = (0, 0, 3/2)": [149, 149, 149, 149, 188, 188, 262, 262, 284, 284, 284, 284, 464, 464, 469, 469, 469, 469, 551, 551, 566, 566, 566, 566, 600, 600, 600, 600, 614, 614]}, "dispersion_cm-1": {"(ζ, 0, 0)": {"ζ = 0": [0, 0, 0, 200, 224, 225, 278, 278, 282, 289, 289, 327, 424, 424, 424, 451, 462, 488, 541, 557, 557, 558, 587, 588, 588, 593, 595, 623, 627, 642], "ζ = 3/4*": [102, 122, 174, 176, 192, 194, 244, 255, 273, 283, 293, 299, 451, 455, 460, 465, 477, 483, 540, 553, 554, 567, 571, 582, 584, 599, 599, 613, 613, 625], "ζ = 3/2": [127, 141, 178, 183, 204, 209, 211, 219, 221, 289, 308, 310, 430, 446, 459, 469, 474, 478, 556, 560, 562, 562, 564, 584, 589, 589, 605, 608, 617, 629]}, "(ζ, ζ, 0)": {"ζ = 0": [0, 0, 0, 200, 224, 225, 278, 278, 282, 289, 289, 327, 424, 424, 424, 451, 462, 488, 541, 557, 557, 558, 587, 588, 588, 593, 595, 623, 627, 642], "ζ = 1/3*": [141, 146, 169, 171, 195, 208, 227, 235, 266, 269, 295, 300, 448, 455, 458, 469, 484, 486, 535, 539, 555, 571, 572, 587, 587, 593, 607, 611, 615, 621], "ζ = 1/2": [127, 141, 178, 183, 204, 209, 211, 219, 221, 289, 308, 310, 430, 446, 459, 469, 474, 478, 556, 560, 562, 562, 564, 584, 589, 589, 605, 608, 617, 629]}, "(0, 0, ζ)": {"ζ = 0": [0, 0, 0, 200, 224, 224, 278, 278, 282, 289, 289, 327, 424, 424, 425, 451, 451, 488, 557, 557, 558, 582, 587, 587, 588, 588, 595, 623, 627, 627], "ζ = 3/4*": [78, 78, 111, 201, 201, 202, 269, 280, 280, 289, 289, 302, 436, 443, 443, 462, 462, 487, 555, 562, 562, 567, 572, 572, 591, 600, 600, 614, 614, 629], "ζ = 3/2": [149, 149, 149, 149, 188, 188, 262, 262, 284, 284, 284, 284, 464, 464, 469, 469, 469, 469, 551, 551, 566, 566, 566, 566, 600, 600, 600, 600, 614, 614]}}, "density_of_states": {"bin_width_cm-1": 40, "percent_of_modes": [0, 1, 2, 5, 8, 7, 7, 10, 0, 0, 2, 14, 4, 9, 19, 12, 0]}, "mean_frequency_cm-1": 413, "mean_frequency_by_element_cm-1": {"Rh": 253, "O": 520}, "debye_temperature_of_the_mean_frequency_K": 792, "widest_gap_cm-1": 96, "branch_groups": [{"branches": 12, "range_cm-1": [0, 327], "kinetic_energy_percent": {"Rh": 90, "O": 10}}, {"branches": 6, "range_cm-1": [423, 488], "kinetic_energy_percent": {"O": 92}}, {"branches": 12, "range_cm-1": [524, 642], "kinetic_energy_percent": {"O": 94}}], "zero_point_energy_meV_per_atom": 76.8, "vibrational_free_energy_meV_per_atom": {"50 K": 77, "100 K": 76, "200 K": 70, "298 K": 58, "600 K": -13, "1000 K": -161}, "vibrational_entropy_J_per_K_mol_atoms": {"50 K": 0.5, "100 K": 2.6, "200 K": 8.7, "298 K": 14.9, "600 K": 29.3, "1000 K": 41.3}, "isochoric_heat_capacity_J_per_K_mol_atoms": {"50 K": 1.3, "100 K": 5.3, "200 K": 13.0, "298 K": 17.8, "600 K": 22.7, "1000 K": 24.1}, "isochoric_specific_heat_at_298_K_J_per_g_K": 0.35, "mean_on_site_force_constant_N_per_m": {"Rh": 466, "O": 266}, "rms_displacement_along_one_axis_at_298_K_Å": {"Rh": 0.047, "O": 0.061}, "rms_displacement_along_one_axis_at_0_K_Å": {"Rh": 0.028, "O": 0.048}, "rms_displacement_by_axis_at_298_K_Å": {"Rh": {"c": 0.049, "perpendicular to c": 0.047}, "O": {"c": 0.063, "perpendicular to c": 0.06}}}, "measured": ["Measured: heat capacity 104.1 J/(mol K), or 20.82 J/(K·mol of atoms) (298 K).", "Measured: heat capacity 104.1 J/(mol K) (298 K)."], "ground_state": {"method": "r²SCAN", "program": "dft", "energy_above_hull_meV_per_atom": 7, "magnetic_order": "none"}, "notes_on_the_results": {"notes": ["The zone's boundary is listed only where a wave doubles the cell. The softest mode there has 83% of its kinetic energy on Rh and 17% on O, and moves the atoms mostly along c.", "The remaining notes are on the crystal's structure and ground state.", "The crystal lies 7 meV per atom above another structure of this formula, one from the Materials Project in space group Pbca.", "In our tests on compounds of Rh, Ir, Pd, Pt or Au with oxygen or a halogen, so narrow a gap in r²SCAN was typically 45 to 65% narrower than HSE06's, which may itself be too wide."]}, "run_times": {"this_property": ["r²SCAN single point (10 atoms, 8×8×8 k-mesh): 15 s on 4 vCPUs (AMD EPYC).", "r²SCAN single point, 25 runs: from 15 s (10 atoms, 8×8×8 k-mesh) to 42 s (20 atoms, 256 k-points) on 16 vCPUs (AMD EPYC), summing to 13 min.", "r²SCAN DFPT permittivity and Born charges with their ground state (10 atoms, 6×6×6 k-mesh, further k-points of its own for the field's response): 26 s on 4 vCPUs (Intel Xeon Platinum 8488C).", "phonopy, phonon spectrum and thermal properties from given force constants (10 atoms): 3 s on 4 vCPUs (AMD EPYC).", "phonopy, phonon density of states from given force constants (10 atoms): 2 s on 4 vCPUs (AMD EPYC).", "phonopy, phonon dispersion from given force constants (10 atoms): 2 s on 4 vCPUs (AMD EPYC).", "Together these used 3.4 vCPU-hours."]}}